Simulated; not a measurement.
{"series": "B on Mg's site in MgO, at each charge, as a scatterer of heat", "what_changes": "the charge", "about": "These values are gathered from the members' own records, and the series may have further members that aren't given here. A pair of members is compared in the methods that have both. The methods disagree on it if two put it in opposite orders, each by more than any stated margin, and it's otherwise too close to tell if one is within that margin. Signs are counted likewise. A percentage is null where the mean size is within the margin. Agreement between methods doesn't show that they're right.", "quantities": [{"quantity": "the thermal resistivity that 1e20 defects per cm³ add at 300 K, in m K/kW", "methods_and_checks": ["Each value is from VASP's force constants in that method, our T-matrix for one defect, and phono3py's Boltzmann equation, with our own sum over the three lowest branches. HSE06 and PBEsol take part of their force constants from r²SCAN, so the three aren't independent. Scattering by free carriers is left out, and for dopants that give them the measured added resistivity is typically four times r²SCAN's. For other impurities r²SCAN's is typically off by a factor of 1.6, either way. Both missed our pass mark of 1.5. Defects nearly always lower the conductivity, so the tally of signs says little here."], "members": [{"member": "a charge of +1", "note": "In r²SCAN the guest has moved 0.9 Å off the site of the Mg that it replaces, so it isn't a plain substitution.", "r²SCAN": 7.06, "HSE06": 7.01, "PBEsol": 7.33}, {"member": "a charge of 0", "note": "In r²SCAN the guest has moved 0.7 Å off the site of the Mg that it replaces, so it isn't a plain substitution.", "r²SCAN": 7.11, "HSE06": 7.23, "PBEsol": 7.81}, {"member": "a charge of −1", "note": "In r²SCAN the guest has moved 0.7 Å off the site of the Mg that it replaces, so it isn't a plain substitution.", "r²SCAN": 10.2, "HSE06": 9.87, "PBEsol": 10.2}], "agreement": {"all methods": {"on_each_member's_sign": {"agree": 3, "disagree": 0}, "on_each_pair's_order": {"agree": 3, "disagree": 0}}, "HSE06 against r²SCAN": {"on_each_member's_sign": {"agree": 3, "disagree": 0}, "on_each_pair's_order": {"agree": 3, "disagree": 0}, "mean_difference": -0.0867, "mean_absolute_difference_as_percent_of_the_mean_size": 2.1, "mean_absolute_difference_in_changes_between_members_as_percent_of_their_mean_size": 14.3}, "PBEsol against r²SCAN": {"on_each_member's_sign": {"agree": 3, "disagree": 0}, "on_each_pair's_order": {"agree": 3, "disagree": 0}, "mean_difference": 0.323, "mean_absolute_difference_as_percent_of_the_mean_size": 4.0, "mean_absolute_difference_in_changes_between_members_as_percent_of_their_mean_size": 22.3}}}, {"quantity": "the fall in the conductivity, as a mean over directions, at 300 K with 1e20 defects per cm³, in per cent", "methods_and_checks": ["Each value is from VASP's force constants in that method, our T-matrix for one defect, and phono3py's Boltzmann equation, with our own sum over the three lowest branches. HSE06 and PBEsol take part of their force constants from r²SCAN, so the three aren't independent. Scattering by free carriers is left out, and for dopants that give them the measured added resistivity is typically four times r²SCAN's. For other impurities r²SCAN's is typically off by a factor of 1.6, either way. Both missed our pass mark of 1.5. Defects nearly always lower the conductivity, so the tally of signs says little here."], "members": [{"member": "a charge of +1", "note": "In r²SCAN the guest has moved 0.9 Å off the site of the Mg that it replaces, so it isn't a plain substitution.", "r²SCAN": 26.2, "HSE06": 26.4, "PBEsol": 27.0}, {"member": "a charge of 0", "note": "In r²SCAN the guest has moved 0.7 Å off the site of the Mg that it replaces, so it isn't a plain substitution.", "r²SCAN": 26.4, "HSE06": 27.0, "PBEsol": 28.3}, {"member": "a charge of −1", "note": "In r²SCAN the guest has moved 0.7 Å off the site of the Mg that it replaces, so it isn't a plain substitution.", "r²SCAN": 33.8, "HSE06": 33.6, "PBEsol": 34.0}], "agreement": {"margin": 1.0, "all methods": {"on_each_member's_sign": {"agree": 3, "disagree": 0}, "on_each_pair's_order": {"agree": 2, "disagree": 0, "too_close_to_tell": 1}}, "HSE06 against r²SCAN": {"on_each_member's_sign": {"agree": 3, "disagree": 0}, "on_each_pair's_order": {"agree": 2, "disagree": 0, "too_close_to_tell": 1}, "mean_difference": 0.2, "mean_absolute_difference_as_percent_of_the_mean_size": 1.2, "mean_absolute_difference_in_changes_between_members_as_percent_of_their_mean_size": 10.5}, "PBEsol against r²SCAN": {"on_each_member's_sign": {"agree": 3, "disagree": 0}, "on_each_pair's_order": {"agree": 2, "disagree": 0, "too_close_to_tell": 1}, "mean_difference": 0.967, "mean_absolute_difference_as_percent_of_the_mean_size": 3.4, "mean_absolute_difference_in_changes_between_members_as_percent_of_their_mean_size": 22.4}}}, {"quantity": "the guest's mean stiffness against being moved alone, as a change in per cent from that of the atom that it replaces", "methods_and_checks": ["Each value is from VASP's force constants in that method, our T-matrix for one defect, and phono3py's Boltzmann equation, with our own sum over the three lowest branches. HSE06 and PBEsol take part of their force constants from r²SCAN, so the three aren't independent. Scattering by free carriers is left out, and for dopants that give them the measured added resistivity is typically four times r²SCAN's. For other impurities r²SCAN's is typically off by a factor of 1.6, either way. Both missed our pass mark of 1.5."], "members": [{"member": "a charge of +1", "note": "In r²SCAN the guest has moved 0.9 Å off the site of the Mg that it replaces, so it isn't a plain substitution.", "r²SCAN": 168.0, "HSE06": 184.0, "PBEsol": 167.0}, {"member": "a charge of 0", "note": "In r²SCAN the guest has moved 0.7 Å off the site of the Mg that it replaces, so it isn't a plain substitution.", "r²SCAN": 44.0, "HSE06": 56.0, "PBEsol": 48.0}, {"member": "a charge of −1", "note": "In r²SCAN the guest has moved 0.7 Å off the site of the Mg that it replaces, so it isn't a plain substitution.", "r²SCAN": 9.0, "HSE06": 17.0, "PBEsol": 1.0}], "agreement": {"margin": 2.0, "all methods": {"on_each_member's_sign": {"agree": 2, "disagree": 0, "too_close_to_tell": 1}, "on_each_pair's_order": {"agree": 3, "disagree": 0}}, "HSE06 against r²SCAN": {"on_each_member's_sign": {"agree": 3, "disagree": 0}, "on_each_pair's_order": {"agree": 3, "disagree": 0}, "mean_difference": 12.0, "mean_absolute_difference_as_percent_of_the_mean_size": 16.3, "mean_absolute_difference_in_changes_between_members_as_percent_of_their_mean_size": 5.0}, "PBEsol against r²SCAN": {"on_each_member's_sign": {"agree": 2, "disagree": 0, "too_close_to_tell": 1}, "on_each_pair's_order": {"agree": 3, "disagree": 0}, "mean_difference": -1.67, "mean_absolute_difference_as_percent_of_the_mean_size": 5.9, "mean_absolute_difference_in_changes_between_members_as_percent_of_their_mean_size": 7.5}}}]}